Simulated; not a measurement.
{"material": "P6₂22 TaGe₂(0001) on C2/m Pt₃Si(11-1)", "family": "joints between two conductors", "design": {"substrate": "Pt3Si", "film": "TaGe2", "fit": 1}, "method": "One abrupt interface between two stoichiometric slabs in vacuum, at 0 K, with the film strained to the substrate. Indices are on the axes of each space group's standard setting. Each crystal was relaxed beforehand in r²SCAN+rVV10 in VASP. The learned potential PET-MAD ranked its faces and endings, and with D3 chose the arrangement, and but for magnetic metals and some other magnets set the film's thinning and inner displacements and each slab's far face, which DFT holds as they are. r²SCAN+rVV10 in our DFT code (PAW, 480 eV, dipole correction) relaxed up to 6 Å on each side of the interface, and the same atoms of each slab alone, for up to three pairs of endings. The values are those of the pair with the highest work of separation less the cost of its two cuts, which is the potential's less what the bare slabs gain in DFT.", "check_against_measurements": {"summary": "The works were compared with published values for 30 pairs. The 6 pairs of solid elements, whose values rest on estimated surface energies, were 0.27 J/m² off (root mean square), but the 24 of a metal on a carbide, nitride or boride, mostly measured as liquid drops and then raised by 28% (the median by which the solid metals' calculated surface energies exceed their liquids' measured surface tensions), were 1.3 J/m² too high on average, and their differences hardly beat predicting none (1.15 against 1.26 J/m²). The work functions of 41 faces, nearly all of elements, were 0.31 eV off, and 0.11 eV too low on average. Works between other compounds, and the distance, are unchecked. About a fifth of the library was added after this comparison: most of its magnets, ordered alloys and semimetals, every crystal of over 24 atoms, and those with Pr, Nd or a noble gas.", "properties": {"work of separation": {"bar": "missed, with an error in a change of 1.18 J/m², against a bar of 0.45 and 1.44 for predicting no change", "least_change_taken_as_resolved": "1.45 J/m²"}, "contact potential": {"bar": "missed, with an error in a change of 0.41 eV, against a bar of 0.30 and 0.82 for predicting no change", "least_change_taken_as_resolved": "0.45 eV"}}}, "warnings": ["Nothing tests how far the two crystals would react in time, or whether this interface could be grown. Other faces, endings or oxygen contents can give very different values."], "substrate": {"formula": "Pt3Si", "space_group": "C2/m", "lattice_lengths_A": [7.682, 7.844, 5.382], "face": "(11-1)", "cells_in_the_ending": 1, "outer_planes_before_relaxing": "Pt, Pt₂Si at 0.7 Å, Pt₂Si at 2.5 Å", "on_the_relaxed_bare_face": "each element's outermost atom lies at a depth of 0.0 Å for Pt and 0.3 Å for Si", "bare_work_function_eV": 5.39}, "film": {"formula": "TaGe2", "space_group": "P6_222", "lattice_lengths_A": [4.948, 4.948, 6.731], "face": "(0001)", "cells_in_the_ending": 1, "outer_planes_before_relaxing": "TaGe₂, TaGe₂ at 2.2 Å", "on_the_relaxed_bare_face": "each element's outermost atom lies at a depth of 0.0 Å for Ge and 0.5 Å for Ta", "note": "The lattice lengths are the unstrained crystal's, and the bare levels the strained film's.", "bare_work_function_eV": 4.47}, "fit": "4 cells of TaGe₂(0001) on 3 of Pt₃Si(11-1), with [2-1-10] along [011], in 80.1 Å² and 144 atoms; the film is strained by −1.5% and −4.1% in the plane and +1.4% along its normal", "values": {"work_of_separation_J_per_m2": 3.15, "shortest_distance_across_A": 2.42, "contact_potential_eV": -0.92}, "standard_errors": {}, "definitions": {"work_of_separation_J_per_m2": "The energy to part the interface into two relaxed slabs, with the film still strained.", "shortest_distance_across_A": "The shortest distance between an atom of the substrate and one of the film.", "contact_potential_eV": "The film's work function less the substrate's, on the bare faces that join."}, "search": ["the learned potential PET-MAD, with D3's dispersion, relaxed 32 placings of 2 pairs of endings, and has a work of separation of 3.37 J/m² for this one", "Pt₃Si ends, before relaxing and in one cell of its face, in Pt, Pt₂Si at 0.7 Å, Pt₂Si at 2.5 Å", "TaGe₂ ends, before relaxing and in one cell of its face, in TaGe₂, TaGe₂ at 2.2 Å", "TaGe₂ is chiral, and the search may have laid it in either hand"], "other_endings": ["in the same DFT with Pt₃Si ending in Pt₂Si, Pt at 0.8 Å, Pt at 2.0 Å, Pt₂Si at 2.7 Å, which ranks 0.20 J/m² behind: contact potential −1.00 eV and work of separation 3.07 J/m², with a bare work function of 5.46 eV for Pt₃Si and Ge–Pt nearest across (its joined cell's furthest atom, of Si, moved 0.83 Å)"], "bonding": "shortest distance across 2.42 Å (Ge–Pt, the film's atom first); contacts within 1.17 times their covalent radii and 0.7 Å of both atoms' shortest: Ge–Pt 17.5 per nm² at 2.42–2.95 Å, Ta–Pt 11.2 per nm² at 2.66–3.23 Å, Ta–Si 3.7 per nm² at 2.91–3.12 Å", "structure": {"cell_A": [[8.174, 4.866, 0.0], [-8.294, 4.866, 0.0], [0.0, 0.0, 38.4]], "symbols": "Pt Pt Si Pt Pt Si Pt Pt Pt Pt Si Pt Pt Si Pt Pt Pt Pt Si Pt Pt Si Pt Pt Pt Pt Si Pt Pt Si Pt Pt Pt Pt Si Pt Pt Si Pt Pt Pt Pt Si Pt Pt Si Pt Pt Pt Pt Si Pt Pt Si Pt Pt Pt Pt Si Pt Pt Si Pt Pt Pt Pt Si Pt Pt Si Pt Pt Ta Ge Ge Ta Ge Ge Ta Ge Ge Ta Ge Ge Ta Ge Ge Ta Ge Ge Ta Ge Ge Ta Ge Ge Ta Ge Ge Ta Ge Ge Ta Ge Ge Ta Ge Ge Ta Ge Ge Ta Ge Ge Ta Ge Ge Ta Ge Ge Ta Ge Ge Ta Ge Ge Ta Ge Ge Ta Ge Ge Ta Ge Ge Ta Ge Ge Ta Ge Ge Ta Ge Ge", "substrate_atoms": 72, "positions_from_the_learned_potential_A": [[-0.5, 5.3, 6.62], [2.3, 4.63, 6.84], [3.87, 7.35, 6.89], [1.45, 7.35, 7.08], [-4.89, 3.84, 8.86], [-7.23, 4.31, 8.69], [-0.5, 6.46, 9.03], [2.21, 6.13, 9.53], [-0.08, 8.5, 10.77], [-5.59, 3.34, 11.39], [1.11, 5.45, 11.47], [-1.26, 5.91, 11.58], [0.79, 7.1, 13.21], [-4.26, 2.69, 13.32], [-3.04, 4.81, 13.33], [-5.86, 4.52, 13.98], [2.79, 6.87, 15.27], [0.05, 6.54, 15.83], [1.23, 8.73, 15.97], [-3.68, 4.25, 15.85], [-2.01, 5.67, 17.79], [1.18, 5.67, 17.87], [-5.51, 3.47, 17.84], [-0.05, 7.68, 18.3], [-5.99, 5.3, 6.62], [-3.19, 4.63, 6.84], [-1.62, 7.35, 6.89], [-4.04, 7.35, 7.08], [6.09, 3.84, 8.86], [3.75, 4.31, 8.69], [2.31, 1.59, 9.03], [-3.28, 6.13, 9.53], [2.73, 3.64, 10.77], [5.39, 3.34, 11.39], [-4.38, 5.45, 11.47], [1.54, 1.04, 11.58], [3.6, 2.23, 13.21], [-1.58, 7.56, 13.32], [7.92, 4.8, 13.37], [5.11, 4.49, 13.98], [-2.67, 6.85, 15.27], [-5.47, 6.54, 15.8], [4.05, 3.79, 15.98], [-1.09, 9.12, 15.94], [0.67, 0.73, 17.9], [-4.38, 5.57, 17.71], [5.46, 3.46, 18.01], [2.74, 2.67, 18.34], [4.99, 5.3, 6.62], [-0.51, 9.49, 6.84], [1.19, 2.48, 6.89], [-1.23, 2.49, 7.08], [0.6, 3.84, 8.86], [-1.74, 4.31, 8.69], [4.99, 6.46, 9.03], [-0.47, 1.27, 9.53], [-2.76, 3.64, 10.77], [-0.1, 3.34, 11.39], [6.6, 5.45, 11.47], [4.23, 5.91, 11.58], [-1.89, 2.23, 13.21], [1.23, 2.69, 13.32], [2.43, 4.81, 13.39], [-0.38, 4.5, 14.01], [0.13, 1.96, 15.29], [-2.68, 1.65, 15.75], [-1.35, 3.8, 16.05], [1.68, 4.23, 15.96], [3.54, 5.53, 17.67], [6.46, 5.66, 17.78], [-0.01, 3.56, 18.1], [-2.79, 2.9, 18.2], [4.55, 5.89, 31.53], [-2.33, 3.46, 31.78], [3.25, 3.47, 31.77], [-3.65, 3.46, 29.35], [5.96, 5.86, 29.39], [3.14, 5.91, 29.39], [-1.57, 2.24, 27.1], [5.28, 4.67, 27.11], [3.83, 7.1, 27.12], [4.55, 5.89, 24.87], [-2.27, 3.48, 24.84], [3.2, 3.43, 24.85], [-3.64, 3.44, 22.55], [5.93, 5.83, 22.62], [3.18, 5.92, 22.59], [-1.55, 2.22, 20.46], [5.26, 4.7, 20.23], [3.85, 7.07, 20.16], [0.47, 3.46, 31.53], [1.76, 5.9, 31.78], [-0.83, 1.03, 31.77], [0.44, 5.89, 29.35], [1.88, 3.43, 29.39], [-0.94, 3.48, 29.39], [2.51, 4.67, 27.1], [1.19, 2.24, 27.11], [-0.26, 4.67, 27.12], [0.47, 3.46, 24.86], [1.83, 5.91, 24.84], [-0.88, 1.0, 24.84], [0.44, 5.9, 22.59], [1.86, 3.43, 22.57], [-0.9, 3.5, 22.61], [2.48, 4.73, 20.34], [1.14, 2.27, 20.26], [-0.32, 4.68, 20.33], [0.41, 8.33, 31.53], [-6.48, 5.9, 31.78], [-0.89, 5.9, 31.77], [0.5, 1.02, 29.35], [1.82, 8.3, 29.39], [-1.0, 8.34, 29.39], [-5.72, 4.67, 27.1], [1.13, 7.11, 27.11], [-0.32, 9.53, 27.12], [0.42, 8.33, 24.86], [-6.42, 5.92, 24.84], [-0.94, 5.87, 24.85], [0.5, 1.03, 22.55], [1.8, 8.3, 22.58], [-0.96, 8.37, 22.59], [-5.73, 4.7, 20.32], [1.2, 7.1, 20.32], [-0.34, 9.54, 20.19], [-3.68, 5.89, 31.53], [-2.39, 8.33, 31.78], [-4.98, 3.47, 31.77], [4.58, 3.46, 29.35], [-2.27, 5.86, 29.39], [-5.09, 5.91, 29.39], [-1.64, 7.1, 27.1], [-2.95, 4.67, 27.11], [-4.41, 7.1, 27.12], [-3.68, 5.89, 24.87], [-2.31, 8.34, 24.84], [-5.02, 3.43, 24.84], [4.58, 3.46, 22.59], [-2.31, 5.83, 22.61], [-5.06, 5.92, 22.58], [-1.65, 7.09, 20.42], [-2.97, 4.7, 20.12], [-4.26, 7.03, 20.35]], "relaxed_positions_A": [[-0.5, 5.3, 6.62], [2.3, 4.63, 6.84], [3.87, 7.35, 6.89], [1.45, 7.35, 7.08], [-4.89, 3.84, 8.86], [-7.23, 4.31, 8.69], [-0.5, 6.46, 9.03], [2.21, 6.13, 9.53], [-0.08, 8.5, 10.77], [-5.59, 3.34, 11.39], [1.11, 5.45, 11.47], [-1.26, 5.91, 11.58], [0.79, 7.1, 13.21], [-4.26, 2.69, 13.32], [-3.03, 4.82, 13.34], [-5.85, 4.52, 13.96], [2.79, 6.87, 15.25], [0.06, 6.51, 15.87], [1.25, 8.73, 15.95], [-3.67, 4.26, 15.85], [-1.99, 5.68, 17.77], [1.24, 5.71, 17.9], [-5.47, 3.42, 17.78], [-0.0, 7.74, 18.34], [-5.99, 5.3, 6.62], [-3.19, 4.63, 6.84], [-1.62, 7.35, 6.89], [-4.04, 7.35, 7.08], [6.09, 3.84, 8.86], [3.75, 4.31, 8.69], [2.31, 1.59, 9.03], [-3.28, 6.13, 9.53], [2.73, 3.64, 10.77], [5.39, 3.34, 11.39], [-4.38, 5.45, 11.47], [1.54, 1.04, 11.58], [3.6, 2.23, 13.21], [-1.58, 7.56, 13.32], [7.92, 4.8, 13.37], [5.11, 4.49, 13.97], [-2.66, 6.86, 15.29], [-5.47, 6.49, 15.82], [4.04, 3.74, 15.95], [-1.07, 9.11, 15.93], [0.63, 0.81, 17.9], [-4.37, 5.52, 17.76], [5.52, 3.46, 18.0], [2.79, 2.67, 18.36], [4.99, 5.3, 6.62], [-0.51, 9.49, 6.84], [1.19, 2.48, 6.89], [-1.23, 2.49, 7.08], [0.6, 3.84, 8.86], [-1.74, 4.31, 8.69], [4.99, 6.46, 9.03], [-0.47, 1.27, 9.53], [-2.76, 3.64, 10.77], [-0.1, 3.34, 11.39], [6.6, 5.45, 11.47], [4.23, 5.91, 11.58], [-1.89, 2.23, 13.21], [1.23, 2.69, 13.32], [2.43, 4.8, 13.4], [-0.37, 4.51, 14.02], [0.13, 1.95, 15.29], [-2.67, 1.65, 15.73], [-1.32, 3.77, 16.07], [1.68, 4.22, 15.99], [3.59, 5.51, 17.61], [6.44, 5.65, 17.76], [0.02, 3.63, 18.16], [-2.75, 2.87, 18.18], [4.55, 5.9, 31.57], [-2.34, 3.47, 31.81], [3.25, 3.47, 31.81], [-3.66, 3.46, 29.39], [5.96, 5.87, 29.42], [3.14, 5.91, 29.43], [-1.58, 2.24, 27.14], [5.27, 4.68, 27.15], [3.82, 7.1, 27.15], [4.55, 5.89, 24.91], [-2.29, 3.48, 24.87], [3.19, 3.43, 24.88], [-3.64, 3.44, 22.53], [5.92, 5.83, 22.64], [3.16, 5.92, 22.6], [-1.61, 2.25, 20.51], [5.24, 4.69, 20.25], [3.82, 7.07, 20.1], [0.46, 3.47, 31.57], [1.75, 5.9, 31.81], [-0.84, 1.04, 31.81], [0.43, 5.89, 29.39], [1.87, 3.44, 29.42], [-0.95, 3.48, 29.43], [2.51, 4.68, 27.14], [1.19, 2.24, 27.15], [-0.26, 4.67, 27.15], [0.46, 3.46, 24.9], [1.83, 5.92, 24.88], [-0.89, 1.01, 24.87], [0.42, 5.92, 22.63], [1.86, 3.43, 22.56], [-0.91, 3.5, 22.65], [2.49, 4.7, 20.32], [1.09, 2.21, 20.19], [-0.35, 4.68, 20.38], [0.4, 8.33, 31.57], [-6.48, 5.9, 31.81], [-0.9, 5.9, 31.81], [0.49, 1.03, 29.39], [1.81, 8.3, 29.42], [-1.01, 8.35, 29.43], [-5.73, 4.68, 27.14], [1.13, 7.11, 27.15], [-0.32, 9.54, 27.15], [0.41, 8.32, 24.88], [-6.42, 5.92, 24.87], [-0.96, 5.87, 24.89], [0.49, 1.05, 22.56], [1.8, 8.31, 22.57], [-0.97, 8.36, 22.6], [-5.73, 4.68, 20.29], [1.23, 7.04, 20.34], [-0.38, 9.6, 20.18], [-3.69, 5.9, 31.57], [-2.4, 8.33, 31.81], [-4.99, 3.47, 31.81], [4.58, 3.46, 29.39], [-2.28, 5.87, 29.42], [-5.1, 5.91, 29.43], [-1.64, 7.11, 27.14], [-2.96, 4.68, 27.15], [-4.41, 7.1, 27.15], [-3.7, 5.9, 24.9], [-2.32, 8.35, 24.88], [-5.03, 3.44, 24.85], [4.58, 3.47, 22.63], [-2.33, 5.85, 22.63], [-5.08, 5.92, 22.57], [-1.65, 7.1, 20.42], [-2.99, 4.73, 20.08], [-4.24, 7.05, 20.36]], "largest_force_eV_per_A": 0.039}, "run_times": ["structure search with the learned potential PET-MAD and D3 (144 atoms): 281 s on 16 vCPUs (AMD EPYC).", "r²SCAN+rVV10 relaxation of a slab in our DFT code, 5 runs (72 to 144 atoms): 70 to 559 s each on 16 vCPUs (AMD EPYC, Intel Xeon).", "r²SCAN+rVV10 single point of a slab in our DFT code, 5 runs (72 to 144 atoms): 91 to 1,419 s each on 16 vCPUs (Intel Xeon)."]}